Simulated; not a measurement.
{"conductor": "TaC (rock salt)", "boundary": "Σ9 (111)/(-1-15)[1-10] asymmetric tilt boundary", "disorientation_deg": 38.9, "series": ["The resistance of grain boundaries in TaC (rock salt): the misorientation of the (114) twin, on other planes through [1-10]", "The resistance of the Σ9 (111)/(-1-15)[1-10] asymmetric tilt boundary in cubic conductors"], "method": "Landauer transmission at zero bias between two semi-infinite perfect crystals, from plane-wave PAW DFT in our DFT code, in r²SCAN, PBEsol, LAK (the meta-GGA of Lebeda, Aschebrock and Kümmel) and PBEsol+SOC (with spin–orbit coupling), all on one structure. The junction's potential comes from a slab of 116 atoms, with about 15 Å or more of each crystal, k-points that span 57 Å or more, Fermi–Dirac occupations at 300 K and no search for lower electronic states. Each crystal's potential comes from a bulk run of its own. The plane waves fade out smoothly around 390 eV in r²SCAN, 390 eV in PBEsol, 570 eV in LAK and 390 eV in PBEsol+SOC. The conductance per area, G, is averaged over the electrons' energies at 300 K, with the atoms at rest, and is summed over 780 inequivalent k-points in r²SCAN, which the program refined. With G₁ and G₂ the perfect crystals' ballistic conductances, the specific resistance is 1/G − (1/G₁ + 1/G₂)/2, a formula that takes the arriving electrons' directions to be randomised. 1 fΩ m² is 10⁻¹⁵ Ω m². In r²SCAN, PBEsol, LAK and PBEsol+SOC we left out the program's second self-consistent run, at 300 K and on refined k-points.", "structure_found_by": "The clean boundary is flat, ordered and at 0 K. 1,248 trials on interatomic potentials, ranked by the learned potential PET-MAD, proposed its forms, at the crystal's own composition. r²SCAN relaxed the best in a periodic bicrystal, whose boundaries are about 13 Å apart, and this is the lowest that ended soundly, or the simplest that ties with it. It was then set between two perfect crystals at r²SCAN's lattice, which were held at the offset of that bicrystal's grains, and r²SCAN relaxed the 20 Å between them again, in a slab with about 7 Å or more of each.", "tests": "On 15 ordered grain boundaries in 11 conductors, 25 Å of each crystal in the slab changed the resistance by at most 0.5%. Relaxing a region about 10 Å thicker around each of those boundaries changed its resistance by at most 2%. As a second code, SIESTA with TBtrans repeated 200 of our smaller ordered boundaries in PBEsol, on the same structures and by the same formula. Of those, 95 had a guest, and 183 were drawn at random. It gave no result on 2 more. Our DFT code's whole resistance differed from SIESTA's by a median 1.3%, and by at most 20%.", "lab_check": "We found no usable measurement of the resistance of a boundary or fault in such a compound. On elemental metals' clean boundaries this method missed its lab check, as in earlier studies, since real polycrystals resisted up to several times as much.", "doubts": ["Some of these results are doubtful; see the notes after them."], "results": {"r²SCAN": {"specific_resistance_fOhm_m2": 2.62, "conductance_per_fOhm_m2": 0.282, "perfect_crystal's_ballistic_conductance_per_fOhm_m2": {"lower grain": 1.14, "upper grain": 1.02}, "percent_of_channels_reflected": {"lower grain": 75.3, "upper grain": 72.3}, "percent_that_must_reflect_for_want_of_a_channel_at_the_same_wavevector_of_this_cell": {"lower grain": 19.0, "upper grain": 10.0}, "program's_estimate_of_the_k_sum's_error_in_the_conductance_percent": 0.7}, "PBEsol": {"specific_resistance_fOhm_m2": 2.54, "conductance_per_fOhm_m2": 0.2883, "perfect_crystal's_ballistic_conductance_per_fOhm_m2": {"lower grain": 1.14, "upper grain": 1.01}, "percent_of_channels_reflected": {"lower grain": 74.7, "upper grain": 71.6}, "percent_that_must_reflect_for_want_of_a_channel_at_the_same_wavevector_of_this_cell": {"lower grain": 19.0, "upper grain": 9.0}, "program's_estimate_of_the_k_sum's_error_in_the_conductance_percent": 0.7}, "LAK": {"specific_resistance_fOhm_m2": 2.59, "conductance_per_fOhm_m2": 0.284, "perfect_crystal's_ballistic_conductance_per_fOhm_m2": {"lower grain": 1.15, "upper grain": 1.02}, "percent_of_channels_reflected": {"lower grain": 75.2, "upper grain": 72.1}, "percent_that_must_reflect_for_want_of_a_channel_at_the_same_wavevector_of_this_cell": {"lower grain": 20.0, "upper grain": 10.0}, "program's_estimate_of_the_k_sum's_error_in_the_conductance_percent": 0.7}, "PBEsol+SOC": {"specific_resistance_fOhm_m2": 2.5, "conductance_per_fOhm_m2": 0.2911, "perfect_crystal's_ballistic_conductance_per_fOhm_m2": {"lower grain": 1.13, "upper grain": 1.01}, "percent_of_channels_reflected": {"lower grain": 74.3, "upper grain": 71.2}, "percent_that_must_reflect_for_want_of_a_channel_at_the_same_wavevector_of_this_cell": {"lower grain": 19.0, "upper grain": 9.0}, "program's_estimate_of_the_k_sum's_error_in_the_conductance_percent": 0.7}}, "range_across_methods_as_percent_of_their_mean": 4.6, "resistivity_that_one_such_boundary_across_a_line_every_10_nm_would_add_uOhm_cm": {"r²SCAN": 26.2, "PBEsol": 25.4, "LAK": 25.9, "PBEsol+SOC": 25.0}, "copper_calculated_likewise": {"boundary": "Σ5 (210)[001] symmetric tilt boundary", "specific_resistance_fOhm_m2": {"r²SCAN": 0.142, "PBEsol": 0.14, "LAK": 0.146}, "this_boundary's_over_that": {"r²SCAN": 18, "PBEsol": 18, "LAK": 18}}, "the_boundary": {"about": "In r²SCAN, for the clean boundary in the periodic bicrystal. A bond joins unlike atoms within 2.79 Å. An atom is disturbed if its neighbours lie, as a root mean square, over a tenth of the shortest bond from their places in either grain.", "lattice_constants_A": [4.462, 4.462, 4.462], "energy_J_m2": 2.046, "excess_volume_A3_per_A2": 0.33, "repeat's_area_A2": 25.9, "the_boundary's_plane_is": "no mirror or glide plane", "disturbed_atoms_per_nm2": 50.3, "net_bonds_missing_per_nm2": 11.6, "shortest_distances_A": {"bicrystal": {"C–C": 1.5, "C–Ta": 2.03, "Ta–Ta": 2.89}, "bulk": {"C–C": 3.16, "C–Ta": 2.23, "Ta–Ta": 3.16}}}, "its_electrons": {"method": "r²SCAN", "percent_reflected_at_0.15_eV_below_the_Fermi_level_at_it_and_0.15_eV_above": [73, 74, 73], "least_and_most_Bader_charge_e": {"between_the_crystals": {"C": [-2.08, -1.25], "Ta": [1.6, 2.04]}, "in_the_lower_crystal": {"C": -2.01, "Ta": 2.0}}}, "structure": {"repeat_in_the_plane_A": [[3.155, 0.0, 0.0], [1.5775, 8.197, 0.0]], "lower_crystal": {"fills_the_heights_below_A": 3.595, "vectors_A": [[1.5775, -2.7323, 0.0], [3.155, 0.0, 0.0], [1.5775, -0.9108, 2.5761]], "atoms_A": [["Ta", 0.789, 4.098, 2.951], ["C", 0.789, 4.098, 6.815]]}, "atoms_between_A": [["C", 2.366, 5.005, 4.218], ["C", 0.789, 2.275, 4.217], ["C", 3.944, 7.743, 4.216], ["Ta", 2.366, 3.185, 5.483], ["Ta", 0.789, 0.449, 5.488], ["Ta", 3.944, 5.925, 5.474], ["C", 2.366, 1.357, 6.795], ["C", 0.789, 4.092, 6.789], ["C", 2.366, 6.829, 6.809], ["Ta", 2.366, 4.989, 8.104], ["Ta", 0.789, 2.251, 8.108], ["Ta", 3.944, 7.736, 8.138], ["C", 2.366, 3.152, 9.347], ["C", 3.944, 5.945, 9.363], ["C", 0.789, 0.442, 9.404], ["Ta", 3.944, 4.129, 10.533], ["Ta", 2.366, 1.386, 10.644], ["Ta", 2.366, 6.786, 10.678], ["C", 2.366, 5.026, 11.835], ["C", 0.789, 2.243, 12.007], ["C", 3.944, 7.547, 12.207], ["Ta", 2.366, 3.314, 12.923], ["Ta", 2.366, 6.458, 13.55], ["C", 3.944, 8.027, 13.634], ["Ta", 0.789, 1.212, 14.549], ["C", 2.366, 2.732, 14.952], ["Ta", 3.944, 4.268, 15.372], ["C", 2.366, 5.784, 15.701], ["Ta", 3.944, 7.26, 16.11], ["C", 0.789, 0.612, 16.589], ["Ta", 2.366, 2.135, 17.011], ["C", 0.789, 3.656, 17.463], ["Ta", 2.366, 5.186, 17.86], ["C", 3.944, 6.704, 18.267], ["Ta", 0.789, 0.023, 18.701], ["C", 2.366, 1.536, 19.173], ["Ta", 0.789, 3.05, 19.628], ["C", 2.366, 4.581, 20.0], ["Ta", 3.944, 6.086, 20.481], ["C", 2.366, 7.613, 20.854], ["Ta", 2.366, 0.918, 21.32], ["C", 0.789, 2.448, 21.749], ["Ta", 2.366, 3.974, 22.157], ["C", 3.944, 5.481, 22.615], ["Ta", 2.366, 7.011, 22.992]], "upper_crystal": {"fills_the_heights_above_A": 23.243, "vectors_A": [[3.155, 0.0, 0.0], [1.5775, 8.197, 0.0], [0.0, 3.0359, 0.8587]], "atoms_A": [["Ta", 2.366, 8.217, 18.735], ["C", 2.366, 4.573, 20.023]]}}, "notes_on_the_results": {"doubts": ["In r²SCAN and LAK: a crystal's potential in the slab strays from its bulk's by over 0.15 eV somewhere, so the slab may be too short.", "In the transmission's longer slab r²SCAN leaves a force of 0.34 eV/Å on a relaxed atom."]}, "run_times": ["r²SCAN relaxation between two leads, in our DFT code (76 atoms): 15 s on one H100.", "r²SCAN transmission in our DFT code (116 atoms): 91 s on one H100.", "PBEsol transmission in our DFT code (116 atoms): 95 s on one H100.", "LAK transmission in our DFT code (116 atoms): 116 s on one H100.", "PBEsol+SOC transmission in our DFT code (116 atoms): 388 s on one H100."]}